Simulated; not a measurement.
{"formula": "Sr8Ga2Al", "space_group": "C2/m", "property": "electric field gradients and quadrupole couplings", "method": {"name": "r²SCAN", "program": "dft", "known_error": "These runs use the DFT code's usual PAW data, as the ground state did."}, "notes": ["The gradients are for atoms at rest. Vzz is the tensor's principal value of largest size. A coupling is the size of eQVzz/h, for the isotope's tabulated quadrupole moment Q (Stone, IAEA, INDC(NDS)-0833, 2021). A site's number counts its element's sites in the structure's order.", "The gradients are those of the magnetic state, whose order, uneven filling of the orbitals or slight distortion can give a site a gradient or an asymmetry that the structure's symmetry forbids. Where it makes a site's atoms differ, the largest is given. An NQR line leaves out the hyperfine field of that order, which would split it."], "caution": "Some of these results are doubtful; see the notes after them.", "values": {"sites": {"Sr1": {"Vzz_1e21_V_per_m2": 4.6, "asymmetry": 0.39, "isotope": "87Sr", "quadrupole_coupling_size_MHz": 34.0, "highest_NQR_line_MHz": 5.59}, "Sr2": {"Vzz_1e21_V_per_m2": -1.85, "asymmetry": 0.14, "isotope": "87Sr", "quadrupole_coupling_size_MHz": 13.7, "highest_NQR_line_MHz": 2.27}, "Sr3": {"Vzz_1e21_V_per_m2": -1.79, "asymmetry": 0.69, "isotope": "87Sr", "quadrupole_coupling_size_MHz": 13.2, "highest_NQR_line_MHz": 2.12}, "Sr4": {"Vzz_1e21_V_per_m2": 4.42, "asymmetry": 0.46, "isotope": "87Sr", "quadrupole_coupling_size_MHz": 32.6, "highest_NQR_line_MHz": 5.33}, "Ga": {"Vzz_1e21_V_per_m2": -4.03, "asymmetry": 0.78, "isotope": "69Ga", "quadrupole_coupling_size_MHz": 16.7, "highest_NQR_line_MHz": 9.14}, "Al": {"Vzz_1e21_V_per_m2": 1.03, "asymmetry": 0.37, "Vzz_axis": "at 87° to its shortest bond (to Sr)", "isotope": "27Al", "quadrupole_coupling_size_MHz": 3.64, "highest_NQR_line_MHz": 1.06}}}, "structure": {"cell": {"a": 20.053, "b": 5.68, "c": 7.958, "beta": 109.35}, "sites": [["Sr", "4i", 0.0976, 0, 0.4516], ["Sr", "4i", 0.1709, 0, 0.9637], ["Sr", "4i", 0.2987, 0, 0.6868], ["Sr", "4i", 0.4671, 0, 0.2079], ["Ga", "4i", 0.3175, 0, 0.3005], ["Al", "2a", 0, 0, 0]], "relaxed_in": "r²SCAN", "starting_structure": "a calculated one from the Alexandria database"}, "ground_state": {"method": "r²SCAN", "program": "dft", "energy_above_hull_meV_per_atom": null, "magnetic_order": "ferromagnetic", "kind_of_order_is_decided_in_this_method": false}, "notes_on_the_results": {"notes": ["By Löwdin's projections in the DFT code, Al's p orbital along the axis of Vzz holds 0.83 electrons, and the two across it 0.89 each on average. These counts move charge from anions to cations, so they compare only between sites with like neighbours, and to about 0.03 electron. In our tests an imbalance of under 0.2 electron followed the gradient poorly.", "At Sr1, Sr2, Sr3, Sr4 and Ga, a coarser mesh of k-points may change the gradient by up to a quarter, or by 0.04 × 10²¹ V/m² where it is small.", "The remaining notes are on the crystal's structure and ground state.", "The magnetic order is undecided, since the lowest states are too close to rank with confidence. DFT often gives a metal weak moments that the real one lacks, so this one's may not be real.", "We don't give the energy above the hull, which is in doubt."]}, "run_times": {"this_property": ["r²SCAN single point with electric field gradients (11 atoms, 450 k-points, spin-polarised): 92 s on 16 vCPUs (Intel Xeon).", "r²SCAN single point with electric field gradients on a coarser k-mesh as a check (11 atoms, 243 k-points, spin-polarised): 81 s on 16 vCPUs (Intel Xeon).", "r²SCAN single point, 2 runs (11 atoms, 240 k-points, spin-polarised): 68 s to 2.1 min each on 16 vCPUs (AMD EPYC).", "Together these used 99 vCPU-minutes."]}}